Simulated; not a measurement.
{"formula": "NaLiU2S5", "space_group": "I4/m", "property": "band gap", "method": {"name": "HSE06, without phonons or spin–orbit coupling", "program": "dft", "known_error": "We have no test on such magnets, and in our tests on four magnetic dioxides of actinides HSE06 missed the measured gap by 0.3 eV on average."}, "notes": ["Whether the gap is direct is judged in the zone of the magnetic cell, which is twice as large as the crystal's primitive cell and folds its bands.", "Spin–orbit coupling, which is left out, splits a partly filled f shell, and may change this gap markedly.", "The remaining notes are on the crystal's structure and ground state.", "A partly filled 5f shell has several states in r²SCAN, and a calculation can end in one that is up to 0.1 eV per atom above the lowest, with another gap and another ranking of the magnetic orders. An order of the 5f electrons can distort a crystal far more here than it really does: in our tests it strained a cubic one by 3.5%.", "The ground state's moments on uranium are the spins alone, without the orbital moments that spin–orbit coupling brings. The real moments on uranium, and their order, may be quite different, or they may vanish.", "r²SCAN puts the filled 5f levels of uranium too high and the empty ones too low, so the real gap may be much wider than r²SCAN's.", "r²SCAN can choose the wrong magnetic order, or give one to a crystal that really has none."], "caution": "The crystal's structure or ground state is in some doubt; see the notes after the results.", "values": {"band_gap_eV": 1.84, "gap_type": "direct", "least_direct_gap_eV": 1.84, "band_gap_with_spin_orbit_eV": null}, "structure": {"cell": {"a": 7.635, "c": 13.714}, "sites": [["Na", "4e", 0, 0, 0.2266], ["Li", "4d", 0, 0.5, 0.25], ["U", "8h", 0.1642, 0.3383, 0], ["S", "2a", 0, 0, 0], ["S", "2b", 0, 0, 0.5], ["S", "16i", 0.1449, 0.6476, 0.1249]], "relaxed_in": "r²SCAN", "starting_structure": "a calculated one from the Alexandria database"}, "ground_state": {"method": "r²SCAN", "program": "dft", "energy_above_hull_meV_per_atom": 69, "band_gap_eV": 0.65, "band_gap_with_spin_orbit_eV": 0.55, "magnetic_order": "antiferromagnetic"}, "notes_on_the_results": {"notes": ["HSE06 with spin–orbit coupling isn't set up here for magnets. The change that the coupling makes in r²SCAN would leave a gap of 1.74 eV, but what it does to this partly filled shell there needn't hold in HSE06.", "The remaining notes are on the crystal's structure and ground state.", "The crystal's relaxation began in space group I4/mcm with 18 atoms in the primitive cell, and didn't keep that symmetry.", "The ground state's band edges weren't searched for again with spin–orbit coupling, so its gap with that may be too wide."]}, "run_times": {"this_property": ["HSE06 single point with band energies, 2 runs (36 atoms, 8 k-points, bands at 3 k-points, spin-polarised): 15 to 20 min each on 32 vCPUs (Intel Xeon).", "PBEsol+U single point, 2 runs (36 atoms, 4 k-points, spin-polarised): 47 to 68 s each on 4 vCPUs (Intel Xeon).", "PBEsol+U search for the lowest filling of the orbitals (36 atoms, 4 k-points, spin-polarised, light settings): 18 min on 4 vCPUs (Intel Xeon).", "Together these used 20 vCPU-hours."]}}